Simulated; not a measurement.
{"formula": "Sr2LaMg9", "space_group": "R-3m", "property": "electric field gradients and quadrupole couplings", "method": {"name": "r²SCAN", "program": "dft", "known_error": "In our tests on 74 crystals, 83 quadrupole couplings of various elements lay typically 10% from the measured ones, and within 25% four times in five, though small ones can be far off."}, "caution": "Some of these results are doubtful; see the notes after them.", "structure": {"cell": {"a": 6.269, "c": 30.446}, "sites": [["Sr", "6c", 0, 0, 0.1418], ["La", "3a", 0, 0, 0], ["Mg", "3b", 0, 0, 0.5], ["Mg", "6c", 0, 0, 0.3337], ["Mg", "18h", 0.1661, 0.8339, 0.2524]], "relaxed_in": "r²SCAN", "starting_structure": "a calculated one from the Alexandria database"}, "values": {"sites": null}, "ground_state": {"method": "r²SCAN", "program": "dft", "energy_above_hull_meV_per_atom": 30, "magnetic_order": "none"}, "notes_on_the_results": {"notes": ["The gradients are for atoms at rest. Vzz is the tensor's principal value of largest size, in 10²¹ V/m², and η its asymmetry. C_Q is the size of eQVzz/h, for ¹³⁹La, which has spin 7/2 and Q = +206 mb (Stone, IAEA, INDC(NDS)-0833, 2021). A site's number counts its element's sites in the structure's order. None is given as a value, since a gradient at La didn't settle.", "The gradient at La didn't settle, since its Vzz of about +0.38 changes by 0.36 on a coarser mesh of k-points.", "Vzz at other sites: Sr −1.10, Mg1 −0.18, Mg2 −0.47, Mg3 +0.09.", "At another element's site that isn't called unsure, a coarser mesh of k-points may change the gradient by up to a quarter, or by 0.04 × 10²¹ V/m² where it is small."]}, "run_times": {"this_property": ["r²SCAN single point with electric field gradients (12 atoms, 500 k-points): 11 s on 16 vCPUs (AMD EPYC).", "r²SCAN single point with electric field gradients (12 atoms, 256 k-points): 17 s on 4 vCPUs (AMD EPYC).", "Together these used 4.1 vCPU-minutes."]}}